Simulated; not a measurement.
{"what": "the As 3d, Si 2p and O 1s XPS lines at a defect", "defect": "a dangling bond on Si, backed by two O and one Si", "passivant": "As in place of the Si", "place": "1.4 Å into the amorphous SiO₂ from interface 1, Si(110) under SiO₂", "stack": "SiO₂ on Si(110)", "series": ["XPS lines: one dangling bond's passivants (at H123, a dangling bond on Si, backed by two O and one Si) in a stack of SiO₂ on Si(110), by the passivant"], "model": "The clean cell has 231 atoms and is 10.9 × 11.5 Å in the plane. It repeats 19 Å of Si and 12 Å of amorphous SiO₂, with no vacuum. In the plane the Si has r²SCAN's lattice constant (a = 5.444 Å). The film is one small, fully bonded network of about 2.3 g/cm³, which stands in for the glass. The channel's atoms with one, two and three bonds to O number 10, 1 and 0 at interface 1, and 10, 0 and 0 at interface 2. The cell is one of 48 networks that were annealed by switching bonds under a model of springs, with six H atoms on chosen sorts of site. The learned potential PET-MAD relaxed the lowest, and r²SCAN chose among eight for a low energy, a clean gap, a small field in the channel and a usual density. The cell was aged until 47 anneals and pushes with PET-MAD proposed nothing that r²SCAN put 0.01 eV lower. r²SCAN then relaxed its atoms and its period. A real interface has many local structures, and this is only one.", "method": "XPS binding energies by ΔSCF in VASP 6.6.1, with plane waves to 420 eV and PAW potentials, in the screened hybrid HSE06, the meta-GGA r²SCAN and the GGA PBEsol, each self-consistent. A binding energy is the total energy with one core electron taken from one atom, less the ground state's, with the atoms held. The valence electrons relax about the hole. The hole is spherical and has no spin, and the other core electrons are frozen, so there are no multiplets, spin–orbit splittings, satellites or widths. The structures were relaxed beforehand in our DFT code's HSE06. The runs have the one k-point (¼, ¼, ¼). The electron leaves the cell, and the hole's periodic images are removed by this study's own solution of Komsa and Pasquarello's model, with the layers' calculated optical permittivities. That leaves a lone hole at its nearest interface, with the thick layer on each side going on for ever, and with any layer of under 8.5 Å between them as it is. No layer has free carriers. The defect has the lowest form that a search found near its site, from starts that were built by rule or proposed by learned potentials. It's named as it was built, and its bonds show what it became. Only a few of the added and near atoms have a hole. Most near ones were picked for a bond to an added atom or for the largest change of their potential in our DFT code, so they aren't typical. Each charge has the spin that a search for lower electronic states found in our DFT code, and keeps it with the hole. Of the charges that stayed at the defect, those given are up to three that HSE06 has lowest as the Fermi level crosses the gap of Si, with the one at its top, and the neutral one of a bare O vacancy. None under −4 was tried, and those over +4 only for some impurities and added protons. The defect's own images are removed by that model too, with static permittivities, and its cell is lined up with the clean stack at the far atoms. The PAW files are As_GW, H, O and Si_GW. VASP's warning from BRMIX comes once, as a charged cell's run starts from neutral atoms' densities, and is harmless there. Where mixing didn't settle, a run went on by direct minimisation, and any error from FEXCP is that first try's.", "known_errors": "Against measurements, this study's HSE06 values (r²SCAN's at metals) were off on average by 0.32 eV (28.4%) in 55 shifts of atoms at interfaces or defects (with the right sign in 50 of the 51 of 0.3 eV or more), 0.33 eV (12.1%) in 16 shifts between layers (with the right sign in 16 of the 16 of 0.3 eV or more) and 0.42 eV (42% of a typical shift of 1 eV) in 38 lines counted from another element's or from a metal's Fermi level. Our marks are 25% with nine right signs in ten for each of the first two groups, and 0.5 eV for the third. By those, the first misses. Without GeO₂'s values, whose miss led us to change Ge's PAW file, the first group was 0.29 eV (26.6%) off, and the first misses. 49 more measured values have no calculated one. A measured peak's assignment to a bonding is itself often inferred, and some were measured on another shell, as Ga's and Ge's 3d. Of the shifts in the first two groups, As's 2 were 0.53 eV (54%) off; Si's 36 were 0.20 eV (10.8%) off; O's 12 were 0.50 eV (32.1%) off. As a test of the frozen core, HSE06's shifts between gas molecules were set against all-electron ΔSCF in PySCF: As 3d was, in one shift, 0.16 eV (4%) too large; Si 2p was, on average over 5 shifts, 0.26 eV (12%) too large; O 1s was, on average over 15 shifts, 0.02 eV (1%) off. In r²SCAN, a cell of twice the area moved six shifts in three clean stacks by up to 0.04 eV (4% of a shift of 1 eV), and a 4 × 4 mesh of k-points by up to 0.01. A shift between two layers includes this model's interface dipole. Its error can only be judged from the band offsets, which have the functional's own error too. In our DFT code's HSE06 its barrier for holes from Si into amorphous SiO₂, as a mean over its interfaces, is 0.91 eV (20%) under the median of 4 laboratories' measurements. Over this study's defects the size checks average 0.02, 0.03 and 0.07 eV at charges 0, ±1 and ±2 (about 9, 3 and 6% of the initial-state changes), though far-reaching forms have none. At ±3 and ±4, where few have one, the correction for the defect's images averages 0.4 eV (25%). No higher charge has one, so those are the least sure. ", "conventions": "A shift is positive where the binding energy is higher, and counts from a layer's mean line in the clean stack: Si 2p from that of the Si and O 1s from that of the amorphous SiO₂. A mean line is that of the layer's regular inner atoms, with their mean initial state and the mean screening of up to three of them. A shift's initial-state part is that of the core's Kohn–Sham level in the ground state, and its final-state part is the rest, which comes from how the hole is screened. Each binding energy is calculated as a difference from the same line in a gas, and put on an absolute scale by the measured Si 2p at 107.3 eV in SiH₄ (as given in Ozaki, arXiv:1607.05544, 2016) and O 1s at 539.9 eV in H₂O (as given in Huang, J. Chem. Theory Comput., 20, 7990, 2024). A shift uses no measured value. The valence edge of Si is its bulk's, at the layer's middle in the clean stack, in each functional's own bands, and a crystal's includes spin–orbit coupling. Its distance from this cell's last filled level is our DFT code's, with r²SCAN's for PBEsol. A measurement from the Fermi level is higher by that level's height over the edge. An IAO charge is an atom's charge in our DFT code's intrinsic atomic orbitals, in HSE06, without the hole. Atoms keep their numbers in the clean stack. A depth counts from the plane that divides two layers, which an interface's own atoms can lie on either side of. Both interfaces are Si(110) under SiO₂. Added atoms follow the last. A change is an atom's binding energy with the defect, less its own in the clean stack. Places in Å count from the defect's centre, with z across the layers.", "mean_lines_of_the_clean_stack": [{"line": "Si 2p", "layer": "Si", "inner_atoms": 72, "of_which_a_hole_counts_in_the_mean": 1, "shift_eV": "the zero", "Si 2p binding energy from the valence edge of Si, eV": {"HSE06": 99.14, "r²SCAN": 99.28, "PBEsol": 99.59}, "standard_deviation_of_their_initial_state_shifts_in_PBEsol_eV": 0.04, "slope_of_the_layer's_initial_state_shifts_along_z_in_PBEsol_eV_per_nm": 0.02, "part of the line that is screening by the other layers, in the continuum model, eV": 0.02}, {"line": "Si 2p", "layer": "amorphous SiO₂", "inner_atoms": 17, "of_which_a_hole_counts_in_the_mean": 3, "shift_eV": {"HSE06": 3.9, "r²SCAN": 4.02, "PBEsol": 3.65}, "Si 2p binding energy from the valence edge of Si, eV": {"HSE06": 103.04, "r²SCAN": 103.3, "PBEsol": 103.24}, "standard_deviation_of_their_initial_state_shifts_in_PBEsol_eV": 0.13, "slope_of_the_layer's_initial_state_shifts_along_z_in_PBEsol_eV_per_nm": 0.04, "part of the line that is screening by the other layers, in the continuum model, eV": -0.26}, {"line": "O 1s", "layer": "amorphous SiO₂", "inner_atoms": 34, "of_which_a_hole_counts_in_the_mean": 3, "shift_eV": "the zero", "O 1s binding energy from the valence edge of Si, eV": {"HSE06": 532.06, "r²SCAN": 532.38, "PBEsol": 532.55}, "standard_deviation_of_their_initial_state_shifts_in_PBEsol_eV": 0.11, "slope_of_the_layer's_initial_state_shifts_along_z_in_PBEsol_eV_per_nm": 0.04, "part of the line that is screening by the other layers, in the continuum model, eV": -0.22}], "the_same_atoms_in_the_clean_stack": [{"atom": "Si113", "place": "0.9 Å into the Si from interface 1", "bonds_angstrom": {"Si122": 2.337, "Si117": 2.349, "Si118": 2.366, "Si105": 2.386}, "iao_charge": -0.22, "Si 2p shift, eV": {"HSE06": -0.2, "r²SCAN": -0.2, "PBEsol": -0.2}, "parts_of_PBEsol's_shift_eV": {"initial_state": -0.37, "final_state": 0.17}}, {"atom": "O228", "place": "1.8 Å into the amorphous SiO₂ from interface 1", "bonds_angstrom": {"Si154": 1.611, "Si122": 1.619}, "bond_angles_degrees": [150], "iao_charge": -0.92, "O 1s shift, eV": {"HSE06": -0.71, "r²SCAN": -0.7, "PBEsol": -0.7}, "parts_of_PBEsol's_shift_eV": {"initial_state": -0.09, "final_state": -0.61}}], "with_the_defect": [{"charge": "0", "net_spin_moment_mu_B": 0, "Fermi levels at which our DFT code's HSE06 has it lowest of the charges that stayed at the defect, in eV over the valence edge of Si where that layer comes nearest, in a gap of 1.13 eV": [0.0, 1.13], "place": "1.5 Å into the amorphous SiO₂ from interface 1", "new_bonds_angstrom": {"Si113–As232": 2.45, "O189–As232": 1.77, "O228–As232": 1.77}, "atoms_with_a_hole": [{"atom": "As232", "which": "added", "place": "1.5 Å into the amorphous SiO₂ from interface 1", "bonds_angstrom": {"O228": 1.766, "O189": 1.775, "Si113": 2.45}, "bond_angles_degrees": [100, 103, 106], "iao_charge": 0.94, "As 3d binding energy from the valence edge of Si, less that of gaseous AsH₃ from the vacuum, eV": {"HSE06": -6.24, "r²SCAN": -6.07, "PBEsol": -6.01}}, {"atom": "Si113", "which": "bonded to the added As", "place": "0.9 Å into the Si from interface 1", "bonds_angstrom": {"Si117": 2.35, "Si118": 2.369, "Si105": 2.394, "As232": 2.45}, "iao_charge": -0.15, "Si 2p shift, eV": {"HSE06": -0.07, "r²SCAN": -0.08, "PBEsol": -0.09}, "parts_of_PBEsol's_shift_eV": {"initial_state": -0.17, "final_state": 0.08}, "change_eV": {"HSE06": 0.13, "r²SCAN": 0.12, "PBEsol": 0.11}, "parts_of_PBEsol's_change_eV": {"initial_state": 0.2, "final_state": -0.09}}, {"atom": "O228", "which": "bonded to the added As", "place": "1.9 Å into the amorphous SiO₂ from interface 1", "bonds_angstrom": {"Si154": 1.609, "As232": 1.766}, "bond_angles_degrees": [150], "iao_charge": -0.87, "O 1s shift, eV": {"HSE06": -1.28, "r²SCAN": -1.28, "PBEsol": -1.25}, "parts_of_PBEsol's_shift_eV": {"initial_state": -0.06, "final_state": -1.19}, "change_eV": {"HSE06": -0.57, "r²SCAN": -0.57, "PBEsol": -0.55}, "parts_of_PBEsol's_change_eV": {"initial_state": 0.03, "final_state": -0.58}}], "near_atoms_angstrom": {"As232": [0.0, 0.0, 0.0], "O228": [1.11, 1.33, 0.32], "O189": [1.05, -1.38, 0.39], "Si113": [-0.18, 0.04, -2.44], "Si157": [1.91, -2.58, -0.25], "Si154": [1.78, 2.73, -0.11], "O193": [-2.3, 2.18, -1.1], "O202": [-1.68, -1.76, 2.33], "Si118": [-1.45, 2.04, -2.51], "O205": [-2.26, -2.4, -1.34], "Si117": [-1.36, -1.98, -2.67], "O226": [3.09, -1.96, -1.16], "O186": [1.01, -3.57, -1.18], "O197": [0.86, 3.67, -1.06], "O163": [-2.44, 0.94, 2.99], "Si130": [-2.76, -0.65, 2.82], "O227": [3.14, 2.38, -0.93]}, "PBEsol's initial-state changes of the near atoms' lines, with no hole, eV": {"O228 1s": 0.03, "O189 1s": 0.02, "Si113 2p": 0.2, "Si157 2p": -0.08, "Si154 2p": -0.07, "O193 1s": 0.07, "O202 1s": 0.04, "Si118 2p": 0.02, "O205 1s": 0.05, "Si117 2p": 0.01, "O226 1s": -0.01, "O186 1s": -0.02, "O197 1s": -0.01, "O163 1s": 0.02, "Si130 2p": 0.02, "O227 1s": -0.02}}], "agreement_of_the_functionals_on_the_changes": {"margin": 0.1, "all methods": {"on_each_atom's_sign": {"agree": 2, "disagree": 0}, "on_each_pair's_order": {"agree": 1, "disagree": 0}}, "r²SCAN against HSE06": {"on_each_atom's_sign": {"agree": 2, "disagree": 0}, "on_each_pair's_order": {"agree": 1, "disagree": 0}, "mean_difference": -0.005, "mean_absolute_difference_as_percent_of_the_mean_size": 1.4, "mean_absolute_difference_in_changes_between_atoms_as_percent_of_their_mean_size": 1.4}, "PBEsol against HSE06": {"on_each_atom's_sign": {"agree": 2, "disagree": 0}, "on_each_pair's_order": {"agree": 1, "disagree": 0}, "mean_difference": 0.0, "mean_absolute_difference_as_percent_of_the_mean_size": 5.7, "mean_absolute_difference_in_changes_between_atoms_as_percent_of_their_mean_size": 5.7}}, "median minutes for one hole on 32 CPUs, with each functional starting from the last one's orbitals": {"PBEsol": 3.0, "r²SCAN": 3.8, "HSE06": 12.9}, "run_times": ["single points of the ground state in VASP, in PBEsol, then r²SCAN, then HSE06, 2 runs (230 to 231 atoms): 1,434 to 1,709 s each on 32 vCPUs (AMD EPYC).", "single points with a core hole in VASP, in PBEsol, then r²SCAN, then HSE06, 12 runs (230 to 231 atoms): 803 to 1,592 s each on 32 vCPUs (AMD EPYC, Intel Xeon)."]}